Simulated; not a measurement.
{"formula": "YScO3", "space_group": "Pnma", "property": "band gap", "method": {"name": "HSE06, without phonons or spin–orbit coupling, but for the values that name the coupling", "program": "dft"}, "values": {"band_gap_eV": 6.33, "gap_type": "direct", "valence_top_at": "Γ", "conduction_bottom_at": "Γ", "least_direct_gap_eV": 6.33, "band_gap_with_spin_orbit_eV": 6.33}, "measured": ["Measured on YScO3 (amorphous): band gap 6.0 eV (film).", "Measured on YScO3 (phase not stated): band gap 5.8 eV (film, co-sputtered on Ge)."], "structure": {"cell": {"a": 5.712, "b": 7.912, "c": 5.42}, "sites": [["Y", "4c", 0.0631, 0.25, 0.4801], ["Sc", "4a", 0, 0, 0], ["O", "4c", 0.4433, 0.25, 0.6294], ["O", "8d", 0.194, 0.5678, 0.6912]], "relaxed_in": "r²SCAN", "starting_structure": "a calculated one from the Materials Project"}, "ground_state": {"method": "r²SCAN", "program": "dft", "energy_above_hull_meV_per_atom": 15, "band_gap_eV": 5.06, "magnetic_order": "none"}, "notes_on_the_results": {"notes": ["Spin–orbit coupling doesn't change the gap in r²SCAN on this structure, and so is taken not to change HSE06's."], "on_the_method": {"known_error": "In our tests on 19 crystals other than halides to which it gave over 6 eV, HSE06 missed the measured gap, mostly an edge of absorption, by 0.65 eV on average, and was usually too narrow."}}, "run_times": {"this_property": ["HSE06 single point with band energies (20 atoms, 24 k-points, bands at 1 k-point): 35 s on 16 vCPUs (AMD EPYC).", "r²SCAN+SOC single point with band energies (20 atoms, 36 k-points, with a search for the band edges): 5.0 min on 16 vCPUs (Intel Xeon).", "Together these used 89 vCPU-minutes.", "Of these, the runs added for a study of the band edges with spin–orbit coupling used 79 vCPU-minutes."]}}